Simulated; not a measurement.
{"material": "amorphous Al₀.₉Ga₀.₁O₁.₀₉N₀.₂₇ on GaN", "family": "amorphous insulators on GaN and silicon carbide", "design": {"channel": "GaN", "host": "Al", "guest": "Ga", "share": 0.1, "nitrogen": 0.2}, "what": "one periodic stack of amorphous Al₀.₉Ga₀.₁O₁.₀₉N₀.₂₇ and GaN(0001), with two interfaces", "formula": "Al51Ga126H18N137O69", "method": "Quenched from the melt with the learned potential PET-MAD, and partly relaxed in r²SCAN with the channel's inner planes held. The barriers use this stack's line-up, HSE06 edges for the channel, and dielectric-dependent PBE0 edges for the vibrating glass. The channel is two mirrored halves, whose backs are capped with hydrogen and face each other across a gap.", "check_against_measurements": {"summary": "Barriers for holes were compared with 18 photoemission values from three groups, mostly of simple oxides on GaN. A change of insulator within one group's values was 0.63 eV off, against 1.03 eV for predicting no change, but among the metal oxides alone it was hardly better than predicting no change. Barriers for electrons failed the same check (1.6 eV off, no better than no change), and oxynitrides, the interface's own dipole and the other properties are unchecked.", "properties": {"barrier for holes": {"bar": "missed, with an error in a change of 0.63 eV, where 0.5 was allowed and predicting no change gives 1.03", "least_change_taken_as_resolved": "0.65 eV"}}, "failed": {"barrier for electrons": "an error in a change of 1.63 eV, against a bar of 0.50 and 1.60 for predicting no change"}}, "known_limit": "Against 12 measured cases on GaN and SiC, ten of this method's conduction edges were within about 0.8 eV, as often high as low. MgO's was about 3 eV too low, and that of an oxide of Al and Ti 1.5 eV too high. So a change in the barrier for electrons between insulators was no better than predicting none.", "caveats": ["By our own rule, a cell is partly crystallised if its cations' strongest Bragg peak is over half a perfect crystal's. Glassy ones have 0.15 to 0.4 of it, and some lie between.", "The hybrid's gaps of these glasses can miss those of real films by about 2 eV either way. Silica's is 9.9 eV against a measured 8.9 (Afanas'ev and Stesmans, 2000), and MgO's barriers on GaN are 2.3 eV for holes and 0.1 for electrons, against a measured 1.2 and 2.8 (Supardan and colleagues, 2019)."], "against_photoemission": "This very pair wasn't compared. In the check's Al₂O₃ on GaN, the insulator's conduction edge over the channel's valence edge is 0.13 eV above the median of 3 series of measurements (whose values span 0.8 eV), and the barrier for holes is within 0.1 eV of the median of 2 series of measurements (whose values span 0.8 eV). Nitrogen moves the valence edge, and this design may miss by another amount.", "quench_ps": 13.8, "partly_crystallised": false, "strongest_bragg_peak_of_the_cations": 0.16, "barriers_ev": {"electrons": 2.075, "holes": 0.523}, "r2scan_gap_at_one_k_point_ev": 1.611, "largest_force_left_ev_angstrom": 0.121, "structure_from_learned_potential": {"lattice_angstrom": [[9.567, 5.524, 0.0], [-9.567, 5.524, 0.0], [0.0, 0.0, 45.843]], "sites_fractional": [["Ga", 0.9952, 0.4978, 0.6121], ["Ga", 0.1683, 0.8409, 0.6093], ["Ga", 0.0087, 0.0075, 0.6118], ["Ga", 0.1693, 0.3426, 0.6133], ["Ga", 0.3334, 0.6709, 0.612], ["Ga", 0.3411, 0.1721, 0.6137], ["Ga", 0.4937, 0.5039, 0.6119], ["Ga", 0.6726, 0.8329, 0.6121], ["Ga", 0.4973, 0.9967, 0.612], ["Ga", 0.6664, 0.3342, 0.6098], ["Ga", 0.8344, 0.6686, 0.6136], ["Ga", 0.8366, 0.1692, 0.6118], ["N", 0.1635, 0.6679, 0.599], ["N", 0.3368, 0.0053, 0.597], ["N", 0.1744, 0.1754, 0.5994], ["N", 0.3297, 0.5056, 0.5969], ["N", 0.5047, 0.835, 0.5987], ["N", 0.5011, 0.3383, 0.5978], ["N", 0.6678, 0.6659, 0.598], ["N", 0.838, 0.0032, 0.5984], ["N", 0.6666, 0.1642, 0.5988], ["N", 0.8328, 0.5021, 0.5975], ["N", 0.9988, 0.8367, 0.5979], ["N", 0.9995, 0.3345, 0.5976], ["Ga", 0.1662, 0.666, 0.5556], ["Ga", 0.3343, 0.0017, 0.5549], ["Ga", 0.1684, 0.1685, 0.5561], ["Ga", 0.3327, 0.5004, 0.5551], ["Ga", 0.5009, 0.8334, 0.5556], ["Ga", 0.4995, 0.334, 0.5554], ["Ga", 0.6669, 0.6661, 0.5557], ["Ga", 0.8339, 0.0003, 0.5555], ["Ga", 0.6667, 0.1659, 0.5555], ["Ga", 0.8336, 0.5008, 0.5552], ["Ga", 0.9988, 0.8333, 0.5553], ["Ga", 0.0003, 0.3335, 0.5554], ["N", 0.0, 0.5, 0.5414], ["N", 0.1667, 0.8333, 0.5414], ["N", 0.0, 0.0, 0.5414], ["N", 0.1667, 0.3333, 0.5414], ["N", 0.3333, 0.6667, 0.5414], ["N", 0.3333, 0.1667, 0.5414], ["N", 0.5, 0.5, 0.5414], ["N", 0.6667, 0.8333, 0.5414], ["N", 0.5, 0.0, 0.5414], ["N", 0.6667, 0.3333, 0.5414], ["N", 0.8333, 0.6667, 0.5414], ["N", 0.8333, 0.1667, 0.5414], ["Ga", 0.0, 0.5, 0.4987], ["Ga", 0.1667, 0.8333, 0.4987], ["Ga", 0.0, 0.0, 0.4987], ["Ga", 0.1667, 0.3333, 0.4987], ["Ga", 0.3333, 0.6667, 0.4987], ["Ga", 0.3333, 0.1667, 0.4987], ["Ga", 0.5, 0.5, 0.4987], ["Ga", 0.6667, 0.8333, 0.4987], ["Ga", 0.5, 0.0, 0.4987], ["Ga", 0.6667, 0.3333, 0.4987], ["Ga", 0.8333, 0.6667, 0.4987], ["Ga", 0.8333, 0.1667, 0.4987], ["N", 0.1667, 0.6667, 0.4848], ["N", 0.3333, 1.0, 0.4848], ["N", 0.1667, 0.1667, 0.4848], ["N", 0.3333, 0.5, 0.4848], ["N", 0.5, 0.8333, 0.4848], ["N", 0.5, 0.3333, 0.4848], ["N", 0.6667, 0.6667, 0.4848], ["N", 0.8333, 1.0, 0.4848], ["N", 0.6667, 0.1667, 0.4848], ["N", 0.8333, 0.5, 0.4848], ["N", 0.0, 0.8333, 0.4848], ["N", 1.0, 0.3333, 0.4848], ["Ga", 0.1667, 0.6667, 0.4421], ["Ga", 0.3333, 1.0, 0.4421], ["Ga", 0.1667, 0.1667, 0.4421], ["Ga", 0.3333, 0.5, 0.4421], ["Ga", 0.5, 0.8333, 0.4421], ["Ga", 0.5, 0.3333, 0.4421], ["Ga", 0.6667, 0.6667, 0.4421], ["Ga", 0.8333, 1.0, 0.4421], ["Ga", 0.6667, 0.1667, 0.4421], ["Ga", 0.8333, 0.5, 0.4421], ["Ga", 0.0, 0.8333, 0.4421], ["Ga", 1.0, 0.3333, 0.4421], ["N", 0.0, 0.5, 0.4281], ["N", 0.1667, 0.8333, 0.4281], ["N", 0.0, 0.0, 0.4281], ["N", 0.1667, 0.3333, 0.4281], ["N", 0.3333, 0.6667, 0.4281], ["N", 0.3333, 0.1667, 0.4281], ["N", 0.5, 0.5, 0.4281], ["N", 0.6667, 0.8333, 0.4281], ["N", 0.5, 0.0, 0.4281], ["N", 0.6667, 0.3333, 0.4281], ["N", 0.8333, 0.6667, 0.4281], ["N", 0.8333, 0.1667, 0.4281], ["Ga", 0.0, 0.5, 0.3854], ["Ga", 0.1667, 0.8333, 0.3854], ["Ga", 0.0, 0.0, 0.3854], ["Ga", 0.1667, 0.3333, 0.3854], ["Ga", 0.3333, 0.6667, 0.3854], ["Ga", 0.3333, 0.1667, 0.3854], ["Ga", 0.5, 0.5, 0.3854], ["Ga", 0.6667, 0.8333, 0.3854], ["Ga", 0.5, 0.0, 0.3854], ["Ga", 0.6667, 0.3333, 0.3854], ["Ga", 0.8333, 0.6667, 0.3854], ["Ga", 0.8333, 0.1667, 0.3854], ["N", 0.1667, 0.6667, 0.3715], ["N", 0.3333, 1.0, 0.3715], ["N", 0.1667, 0.1667, 0.3715], ["N", 0.3333, 0.5, 0.3715], ["N", 0.5, 0.8333, 0.3715], ["N", 0.5, 0.3333, 0.3715], ["N", 0.6667, 0.6667, 0.3715], ["N", 0.8333, 1.0, 0.3715], ["N", 0.6667, 0.1667, 0.3715], ["N", 0.8333, 0.5, 0.3715], ["N", 0.0, 0.8333, 0.3715], ["N", 1.0, 0.3333, 0.3715], ["H", 0.3333, 1.0, 0.3492], ["H", 0.1667, 0.1667, 0.3492], ["H", 0.3333, 0.5, 0.3492], ["H", 0.5, 0.8333, 0.3492], ["H", 0.6667, 0.6667, 0.3492], ["H", 0.6667, 0.1667, 0.3492], ["H", 0.8333, 0.5, 0.3492], ["H", 0.0, 0.8333, 0.3492], ["H", 1.0, 0.3333, 0.3492], ["Ga", 0.0012, 0.505, 0.9981], ["Ga", 0.1804, 0.8331, 0.003], ["Ga", 0.0045, 0.0009, 0.0018], ["Ga", 0.1628, 0.3337, 0.9988], ["Ga", 0.3461, 0.6688, 0.9993], ["Ga", 0.3292, 0.1613, 0.9995], ["Ga", 0.5011, 0.4958, 0.0074], ["Ga", 0.6716, 0.8362, 0.0001], ["Ga", 0.505, 0.0078, 0.0003], ["Ga", 0.6661, 0.3334, 0.9995], ["Ga", 0.8356, 0.6674, 0.0018], ["Ga", 0.8354, 0.1682, 0.9963], ["N", 0.1731, 0.6599, 0.0141], ["N", 0.339, 0.004, 0.0156], ["N", 0.1684, 0.1694, 0.0138], ["N", 0.3343, 0.4981, 0.0137], ["N", 0.507, 0.8402, 0.0139], ["N", 0.4951, 0.3267, 0.0149], ["N", 0.667, 0.6666, 0.0147], ["N", 0.8375, 0.0033, 0.0134], ["N", 0.673, 0.17, 0.0135], ["N", 0.8343, 0.5011, 0.0142], ["N", 0.007, 0.8322, 0.014], ["N", 0.9957, 0.3356, 0.0127], ["Ga", 0.1668, 0.6642, 0.0567], ["Ga", 0.3348, 0.0011, 0.0574], ["Ga", 0.1676, 0.1677, 0.0565], ["Ga", 0.3313, 0.4996, 0.0571], ["Ga", 0.5008, 0.8347, 0.0565], ["Ga", 0.4995, 0.3305, 0.0576], ["Ga", 0.6679, 0.6682, 0.0578], ["Ga", 0.8339, 0.0018, 0.0563], ["Ga", 0.6685, 0.1671, 0.0561], ["Ga", 0.8338, 0.4994, 0.0565], ["Ga", 0.0011, 0.8333, 0.057], ["Ga", 0.9981, 0.3333, 0.0556], ["N", 0.0, 0.5, 0.0706], ["N", 0.1667, 0.8333, 0.0706], ["N", 0.0, 0.0, 0.0706], ["N", 0.1667, 0.3333, 0.0706], ["N", 0.3333, 0.6667, 0.0706], ["N", 0.3333, 0.1667, 0.0706], ["N", 0.5, 0.5, 0.0706], ["N", 0.6667, 0.8333, 0.0706], ["N", 0.5, 0.0, 0.0706], ["N", 0.6667, 0.3333, 0.0706], ["N", 0.8333, 0.6667, 0.0706], ["N", 0.8333, 0.1667, 0.0706], ["Ga", 0.0, 0.5, 0.1133], ["Ga", 0.1667, 0.8333, 0.1133], ["Ga", 0.0, 0.0, 0.1133], ["Ga", 0.1667, 0.3333, 0.1133], ["Ga", 0.3333, 0.6667, 0.1133], ["Ga", 0.3333, 0.1667, 0.1133], ["Ga", 0.5, 0.5, 0.1133], ["Ga", 0.6667, 0.8333, 0.1133], ["Ga", 0.5, 0.0, 0.1133], ["Ga", 0.6667, 0.3333, 0.1133], ["Ga", 0.8333, 0.6667, 0.1133], ["Ga", 0.8333, 0.1667, 0.1133], ["N", 0.1667, 0.6667, 0.1273], ["N", 0.3333, 1.0, 0.1273], ["N", 0.1667, 0.1667, 0.1273], ["N", 0.3333, 0.5, 0.1273], ["N", 0.5, 0.8333, 0.1273], ["N", 0.5, 0.3333, 0.1273], ["N", 0.6667, 0.6667, 0.1273], ["N", 0.8333, 1.0, 0.1273], ["N", 0.6667, 0.1667, 0.1273], ["N", 0.8333, 0.5, 0.1273], ["N", 0.0, 0.8333, 0.1273], ["N", 1.0, 0.3333, 0.1273], ["Ga", 0.1667, 0.6667, 0.17], ["Ga", 0.3333, 1.0, 0.17], ["Ga", 0.1667, 0.1667, 0.17], ["Ga", 0.3333, 0.5, 0.17], ["Ga", 0.5, 0.8333, 0.17], ["Ga", 0.5, 0.3333, 0.17], ["Ga", 0.6667, 0.6667, 0.17], ["Ga", 0.8333, 1.0, 0.17], ["Ga", 0.6667, 0.1667, 0.17], ["Ga", 0.8333, 0.5, 0.17], ["Ga", 0.0, 0.8333, 0.17], ["Ga", 1.0, 0.3333, 0.17], ["N", 0.0, 0.5, 0.1839], ["N", 0.1667, 0.8333, 0.1839], ["N", 0.0, 0.0, 0.1839], ["N", 0.1667, 0.3333, 0.1839], ["N", 0.3333, 0.6667, 0.1839], ["N", 0.3333, 0.1667, 0.1839], ["N", 0.5, 0.5, 0.1839], ["N", 0.6667, 0.8333, 0.1839], ["N", 0.5, 0.0, 0.1839], ["N", 0.6667, 0.3333, 0.1839], ["N", 0.8333, 0.6667, 0.1839], ["N", 0.8333, 0.1667, 0.1839], ["Ga", 0.0, 0.5, 0.2266], ["Ga", 0.1667, 0.8333, 0.2266], ["Ga", 0.0, 0.0, 0.2266], ["Ga", 0.1667, 0.3333, 0.2266], ["Ga", 0.3333, 0.6667, 0.2266], ["Ga", 0.3333, 0.1667, 0.2266], ["Ga", 0.5, 0.5, 0.2266], ["Ga", 0.6667, 0.8333, 0.2266], ["Ga", 0.5, 0.0, 0.2266], ["Ga", 0.6667, 0.3333, 0.2266], ["Ga", 0.8333, 0.6667, 0.2266], ["Ga", 0.8333, 0.1667, 0.2266], ["N", 0.1667, 0.6667, 0.2406], ["N", 0.3333, 1.0, 0.2406], ["N", 0.1667, 0.1667, 0.2406], ["N", 0.3333, 0.5, 0.2406], ["N", 0.5, 0.8333, 0.2406], ["N", 0.5, 0.3333, 0.2406], ["N", 0.6667, 0.6667, 0.2406], ["N", 0.8333, 1.0, 0.2406], ["N", 0.6667, 0.1667, 0.2406], ["N", 0.8333, 0.5, 0.2406], ["N", 0.0, 0.8333, 0.2406], ["N", 1.0, 0.3333, 0.2406], ["H", 0.3333, 1.0, 0.2628], ["H", 0.1667, 0.1667, 0.2628], ["H", 0.3333, 0.5, 0.2628], ["H", 0.5, 0.8333, 0.2628], ["H", 0.6667, 0.6667, 0.2628], ["H", 0.6667, 0.1667, 0.2628], ["H", 0.8333, 0.5, 0.2628], ["H", 0.0, 0.8333, 0.2628], ["H", 1.0, 0.3333, 0.2628], ["Al", 0.5248, 0.8243, 0.7758], ["Al", 0.5953, 0.5935, 0.824], ["O", 0.2374, 0.6894, 0.9207], ["O", 0.1028, 0.6796, 0.7409], ["Al", 0.7974, 0.5044, 0.9465], ["Al", 0.3003, 0.8297, 0.67], ["O", 0.505, 0.4181, 0.8027], ["O", 0.6986, 0.1539, 0.8123], ["O", 0.2993, 0.456, 0.8915], ["Al", 0.5174, 0.0074, 0.7208], ["O", 0.4199, 0.2234, 0.9084], ["Al", 0.3811, 0.7023, 0.8253], ["O", 0.1166, 0.4662, 0.7577], ["O", 0.7647, 0.4321, 0.8077], ["O", 0.254, 0.9375, 0.7654], ["O", 0.9993, 0.3633, 0.7054], ["Al", 0.5039, 0.195, 0.9419], ["Al", 0.4352, 0.3655, 0.6736], ["Al", 0.7184, 0.3012, 0.8316], ["O", 0.6053, 0.9445, 0.7028], ["O", 0.8677, 0.1632, 0.6532], ["O", 0.1612, 0.38, 0.6522], ["O", 0.24, 0.822, 0.9657], ["Al", 0.8687, 0.8351, 0.9448], ["Al", 0.904, 0.4609, 0.8888], ["O", 0.2826, 0.2658, 0.6972], ["Al", 0.9269, 0.8204, 0.838], ["Al", 0.1127, 0.7185, 0.9396], ["O", 0.341, 0.9084, 0.7068], ["O", 0.1282, 0.1671, 0.918], ["O", 0.7111, 0.9216, 0.7949], ["O", 0.7229, 0.8374, 0.6514], ["O", 0.8382, 0.1556, 0.9544], ["Al", 0.6592, 0.6509, 0.6714], ["Al", 0.254, 0.2775, 0.7336], ["Ga", 0.7376, 0.5656, 0.7241], ["Ga", 0.9296, 0.2425, 0.8754], ["O", 0.0108, 0.9819, 0.9615], ["N", 0.5495, 0.0116, 0.7604], ["Ga", 0.3947, 0.8371, 0.9425], ["Ga", 0.2769, 0.2696, 0.8917], ["Al", 0.2979, 0.5558, 0.7418], ["Al", 0.9292, 0.8994, 0.7191], ["Al", 0.0446, 0.5515, 0.7109], ["Al", 0.192, 0.8577, 0.7296], ["O", 0.7877, 0.6471, 0.7603], ["O", 0.7772, 0.7385, 0.7074], ["O", 0.9421, 0.4478, 0.6515], ["O", 0.0178, 0.6486, 0.7973], ["Al", 0.3758, 0.5955, 0.6747], ["O", 0.1784, 0.8725, 0.6496], ["O", 0.6086, 0.4715, 0.6898], ["Al", 0.7616, 0.7941, 0.7765], ["Al", 0.6411, 0.9781, 0.8225], ["O", 0.823, 0.6694, 0.9606], ["O", 0.8217, 0.3239, 0.8628], ["O", 0.6555, 0.9615, 0.8599], ["Al", 0.2409, 0.0756, 0.7849], ["Al", 0.9945, 0.0909, 0.7729], ["O", 0.08, 0.2051, 0.7415], ["O", 0.6106, 0.3885, 0.7448], ["N", 0.6467, 0.3493, 0.96], ["Al", 0.7371, 0.6562, 0.8925], ["O", 0.3384, 0.7058, 0.6525], ["N", 0.2668, 0.1773, 0.856], ["O", 0.3431, 0.7028, 0.7638], ["O", 0.4273, 0.6993, 0.9617], ["N", 0.3784, 0.1076, 0.8113], ["Al", 0.6953, 0.0708, 0.9265], ["Al", 0.4728, 0.5862, 0.8785], ["O", 0.8111, 0.8295, 0.9095], ["O", 0.5131, 0.0311, 0.9594], ["O", 0.0461, 0.2515, 0.8484], ["O", 0.3273, 0.2095, 0.7583], ["Al", 0.4366, 0.2953, 0.8333], ["O", 0.5716, 0.1778, 0.7039], ["O", 0.6221, 0.7742, 0.7512], ["Al", 0.7294, 0.1395, 0.7738], ["N", 0.785, 0.7123, 0.812], ["O", 0.3198, 0.1278, 0.959], ["N", 0.0905, 0.917, 0.7038], ["O", 0.7114, 0.8306, 0.9607], ["O", 0.6175, 0.1687, 0.9127], ["Ga", 0.1914, 0.0807, 0.6766], ["N", 0.0913, 0.0714, 0.8017], ["Al", 0.802, 0.4755, 0.6679], ["O", 0.4981, 0.4739, 0.8538], ["O", 0.0212, 0.0233, 0.6536], ["Al", 0.0168, 0.2488, 0.9342], ["Al", 0.7024, 0.3221, 0.7245], ["Al", 0.5126, 0.1724, 0.8842], ["Al", 0.8528, 0.0029, 0.6657], ["Al", 0.0962, 0.6729, 0.8332], ["N", 0.0665, 0.6068, 0.8727], ["O", 0.1384, 0.3426, 0.9609], ["O", 0.8318, 0.0834, 0.9003], ["O", 0.6624, 0.3161, 0.651], ["O", 0.467, 0.9912, 0.6527], ["N", 0.472, 0.521, 0.6518], ["N", 0.4557, 0.88, 0.8123], ["O", 0.9803, 0.5581, 0.9581], ["Al", 0.0235, 0.7735, 0.6721], ["Al", 0.0861, 0.1249, 0.839], ["O", 0.2062, 0.6228, 0.8153], ["N", 0.0845, 0.8506, 0.9198], ["N", 0.8421, 0.6557, 0.6554], ["O", 0.7991, 0.5228, 0.9081], ["O", 0.4093, 0.9929, 0.8716], ["Al", 0.1575, 0.0365, 0.9364], ["Al", 0.8378, 0.5948, 0.7926], ["Ga", 0.177, 0.5348, 0.8947], ["O", 0.8805, 0.7023, 0.8687], ["N", 0.3689, 0.1854, 0.6558], ["O", 0.3985, 0.7015, 0.8652], ["O", 0.797, 0.2733, 0.7467], ["Al", 0.6562, 0.8295, 0.7136], ["Al", 0.9987, 0.3346, 0.6674], ["Al", 0.4752, 0.3797, 0.7658], ["O", 0.9287, 0.9683, 0.8544], ["O", 0.495, 0.6596, 0.8084], ["Al", 0.5693, 0.7397, 0.9358], ["O", 0.3743, 0.4492, 0.7473], ["N", 0.1182, 0.8501, 0.8447], ["O", 0.5662, 0.6048, 0.9137], ["O", 0.6563, 0.7242, 0.8661], ["Al", 0.7801, 0.9182, 0.8782], ["O", 0.8516, 0.9868, 0.7033], ["O", 0.5695, 0.2727, 0.8525], ["Al", 0.1503, 0.6281, 0.776], ["Al", 0.0563, 0.7725, 0.8824], ["Al", 0.2865, 0.0147, 0.8452], ["O", 0.9136, 0.923, 0.7565], ["Al", 0.5199, 0.1601, 0.6665], ["O", 0.538, 0.6808, 0.6938], ["Al", 0.4184, 0.9919, 0.7884], ["Al", 0.4884, 0.8822, 0.878], ["N", 0.0022, 0.3739, 0.9076], ["N", 0.8445, 0.4872, 0.7075], ["Al", 0.9792, 0.3, 0.7437], ["N", 0.5496, 0.8815, 0.9163], ["O", 0.9041, 0.1797, 0.7756], ["O", 0.2639, 0.5645, 0.7053], ["O", 0.1149, 0.688, 0.6844]]}, "structure_after_r2scan": {"lattice_angstrom": [[9.567, 5.524, 0.0], [-9.567, 5.524, 0.0], [0.0, 0.0, 45.843]], "sites_fractional": [["Ga", 0.9933, 0.4954, 0.6123], ["Ga", 0.1667, 0.839, 0.6097], ["Ga", 0.007, 0.0057, 0.612], ["Ga", 0.1672, 0.3405, 0.6133], ["Ga", 0.3317, 0.6687, 0.6123], ["Ga", 0.3393, 0.1699, 0.6138], ["Ga", 0.4919, 0.5016, 0.612], ["Ga", 0.671, 0.8308, 0.6122], ["Ga", 0.4955, 0.9946, 0.6122], ["Ga", 0.6652, 0.3321, 0.6099], ["Ga", 0.8332, 0.6664, 0.6137], ["Ga", 0.8349, 0.1669, 0.6118], ["N", 0.162, 0.6661, 0.5991], ["N", 0.335, 0.0031, 0.597], ["N", 0.1727, 0.1734, 0.5994], ["N", 0.328, 0.5039, 0.5969], ["N", 0.5031, 0.8329, 0.5988], ["N", 0.5001, 0.3363, 0.5979], ["N", 0.6663, 0.6641, 0.598], ["N", 0.8367, 0.0014, 0.5984], ["N", 0.6652, 0.1622, 0.5987], ["N", 0.8314, 0.4998, 0.5975], ["N", 0.9977, 0.8355, 0.598], ["N", 0.9976, 0.3326, 0.5975], ["Ga", 0.1659, 0.6658, 0.5558], ["Ga", 0.3341, 0.0015, 0.5551], ["Ga", 0.1683, 0.1684, 0.5563], ["Ga", 0.3324, 0.5003, 0.5552], ["Ga", 0.5007, 0.8332, 0.5558], ["Ga", 0.4994, 0.3338, 0.5556], ["Ga", 0.6668, 0.6659, 0.5558], ["Ga", 0.8339, 0.0002, 0.5556], ["Ga", 0.6666, 0.1657, 0.5556], ["Ga", 0.8334, 0.5007, 0.5554], ["Ga", 0.9987, 0.8333, 0.5555], ["Ga", 0.0002, 0.3334, 0.5555], ["N", 0.0, 0.5, 0.5414], ["N", 0.1667, 0.8333, 0.5414], ["N", 0.0, 0.0, 0.5414], ["N", 0.1667, 0.3333, 0.5414], ["N", 0.3333, 0.6667, 0.5414], ["N", 0.3333, 0.1667, 0.5414], ["N", 0.5, 0.5, 0.5414], ["N", 0.6667, 0.8333, 0.5414], ["N", 0.5, 0.0, 0.5414], ["N", 0.6667, 0.3333, 0.5414], ["N", 0.8333, 0.6667, 0.5414], ["N", 0.8333, 0.1667, 0.5414], ["Ga", 0.0, 0.5, 0.4987], ["Ga", 0.1667, 0.8333, 0.4987], ["Ga", 0.0, 0.0, 0.4987], ["Ga", 0.1667, 0.3333, 0.4987], ["Ga", 0.3333, 0.6667, 0.4987], ["Ga", 0.3333, 0.1667, 0.4987], ["Ga", 0.5, 0.5, 0.4987], ["Ga", 0.6667, 0.8333, 0.4987], ["Ga", 0.5, 0.0, 0.4987], ["Ga", 0.6667, 0.3333, 0.4987], ["Ga", 0.8333, 0.6667, 0.4987], ["Ga", 0.8333, 0.1667, 0.4987], ["N", 0.1667, 0.6667, 0.4848], ["N", 0.3333, 1.0, 0.4848], ["N", 0.1667, 0.1667, 0.4848], ["N", 0.3333, 0.5, 0.4848], ["N", 0.5, 0.8333, 0.4848], ["N", 0.5, 0.3333, 0.4848], ["N", 0.6667, 0.6667, 0.4848], ["N", 0.8333, 1.0, 0.4848], ["N", 0.6667, 0.1667, 0.4848], ["N", 0.8333, 0.5, 0.4848], ["N", 0.0, 0.8333, 0.4848], ["N", 1.0, 0.3333, 0.4848], ["Ga", 0.1667, 0.6667, 0.4421], ["Ga", 0.3333, 1.0, 0.4421], ["Ga", 0.1667, 0.1667, 0.4421], ["Ga", 0.3333, 0.5, 0.4421], ["Ga", 0.5, 0.8333, 0.4421], ["Ga", 0.5, 0.3333, 0.4421], ["Ga", 0.6667, 0.6667, 0.4421], ["Ga", 0.8333, 1.0, 0.4421], ["Ga", 0.6667, 0.1667, 0.4421], ["Ga", 0.8333, 0.5, 0.4421], ["Ga", 0.0, 0.8333, 0.4421], ["Ga", 1.0, 0.3333, 0.4421], ["N", 0.0, 0.5, 0.4281], ["N", 0.1667, 0.8333, 0.4281], ["N", 0.0, 0.0, 0.4281], ["N", 0.1667, 0.3333, 0.4281], ["N", 0.3333, 0.6667, 0.4281], ["N", 0.3333, 0.1667, 0.4281], ["N", 0.5, 0.5, 0.4281], ["N", 0.6667, 0.8333, 0.4281], ["N", 0.5, 0.0, 0.4281], ["N", 0.6667, 0.3333, 0.4281], ["N", 0.8333, 0.6667, 0.4281], ["N", 0.8333, 0.1667, 0.4281], ["Ga", 0.0, 0.5, 0.3854], ["Ga", 0.1667, 0.8333, 0.3854], ["Ga", 0.0, 0.0, 0.3854], ["Ga", 0.1667, 0.3333, 0.3854], ["Ga", 0.3333, 0.6667, 0.3854], ["Ga", 0.3333, 0.1667, 0.3854], ["Ga", 0.5, 0.5, 0.3854], ["Ga", 0.6667, 0.8333, 0.3854], ["Ga", 0.5, 0.0, 0.3854], ["Ga", 0.6667, 0.3333, 0.3854], ["Ga", 0.8333, 0.6667, 0.3854], ["Ga", 0.8333, 0.1667, 0.3854], ["N", 0.1667, 0.6667, 0.3715], ["N", 0.3333, 1.0, 0.3715], ["N", 0.1667, 0.1667, 0.3715], ["N", 0.3333, 0.5, 0.3715], ["N", 0.5, 0.8333, 0.3715], ["N", 0.5, 0.3333, 0.3715], ["N", 0.6667, 0.6667, 0.3715], ["N", 0.8333, 1.0, 0.3715], ["N", 0.6667, 0.1667, 0.3715], ["N", 0.8333, 0.5, 0.3715], ["N", 0.0, 0.8333, 0.3715], ["N", 1.0, 0.3333, 0.3715], ["H", 0.3333, 1.0, 0.3492], ["H", 0.1667, 0.1667, 0.3492], ["H", 0.3333, 0.5, 0.3492], ["H", 0.5, 0.8333, 0.3492], ["H", 0.6667, 0.6667, 0.3492], ["H", 0.6667, 0.1667, 0.3492], ["H", 0.8333, 0.5, 0.3492], ["H", 0.0, 0.8333, 0.3492], ["H", 1.0, 0.3333, 0.3492], ["Ga", 0.9999, 0.5046, 0.9977], ["Ga", 0.1787, 0.8327, 0.0025], ["Ga", 0.0027, 0.0002, 0.0014], ["Ga", 0.1611, 0.333, 0.9985], ["Ga", 0.3448, 0.6682, 0.9989], ["Ga", 0.3272, 0.16, 0.9992], ["Ga", 0.5005, 0.4953, 0.0063], ["Ga", 0.6704, 0.8352, 0.9998], ["Ga", 0.5031, 0.0065, 0.9999], ["Ga", 0.6644, 0.3325, 0.9992], ["Ga", 0.8344, 0.6667, 0.0013], ["Ga", 0.8338, 0.1671, 0.996], ["N", 0.172, 0.6597, 0.0139], ["N", 0.3375, 0.0029, 0.0155], ["N", 0.1667, 0.1685, 0.0137], ["N", 0.3335, 0.4976, 0.0135], ["N", 0.5058, 0.8393, 0.0138], ["N", 0.4934, 0.326, 0.0148], ["N", 0.6663, 0.6659, 0.0147], ["N", 0.8362, 0.0027, 0.0134], ["N", 0.6715, 0.1688, 0.0133], ["N", 0.8334, 0.5007, 0.0141], ["N", 0.0057, 0.8318, 0.0139], ["N", 0.994, 0.335, 0.0126], ["Ga", 0.1666, 0.6641, 0.0564], ["Ga", 0.3346, 0.001, 0.0572], ["Ga", 0.1674, 0.1676, 0.0563], ["Ga", 0.3314, 0.4996, 0.0568], ["Ga", 0.5007, 0.8348, 0.0563], ["Ga", 0.4991, 0.3305, 0.0573], ["Ga", 0.6677, 0.668, 0.0575], ["Ga", 0.8337, 0.0018, 0.0561], ["Ga", 0.6683, 0.1668, 0.0558], ["Ga", 0.8338, 0.4995, 0.0563], ["Ga", 0.0011, 0.8333, 0.0568], ["Ga", 0.9977, 0.3333, 0.0554], ["N", 0.0, 0.5, 0.0706], ["N", 0.1667, 0.8333, 0.0706], ["N", 0.0, 0.0, 0.0706], ["N", 0.1667, 0.3333, 0.0706], ["N", 0.3333, 0.6667, 0.0706], ["N", 0.3333, 0.1667, 0.0706], ["N", 0.5, 0.5, 0.0706], ["N", 0.6667, 0.8333, 0.0706], ["N", 0.5, 0.0, 0.0706], ["N", 0.6667, 0.3333, 0.0706], ["N", 0.8333, 0.6667, 0.0706], ["N", 0.8333, 0.1667, 0.0706], ["Ga", 0.0, 0.5, 0.1133], ["Ga", 0.1667, 0.8333, 0.1133], ["Ga", 0.0, 0.0, 0.1133], ["Ga", 0.1667, 0.3333, 0.1133], ["Ga", 0.3333, 0.6667, 0.1133], ["Ga", 0.3333, 0.1667, 0.1133], ["Ga", 0.5, 0.5, 0.1133], ["Ga", 0.6667, 0.8333, 0.1133], ["Ga", 0.5, 0.0, 0.1133], ["Ga", 0.6667, 0.3333, 0.1133], ["Ga", 0.8333, 0.6667, 0.1133], ["Ga", 0.8333, 0.1667, 0.1133], ["N", 0.1667, 0.6667, 0.1273], ["N", 0.3333, 1.0, 0.1273], ["N", 0.1667, 0.1667, 0.1273], ["N", 0.3333, 0.5, 0.1273], ["N", 0.5, 0.8333, 0.1273], ["N", 0.5, 0.3333, 0.1273], ["N", 0.6667, 0.6667, 0.1273], ["N", 0.8333, 1.0, 0.1273], ["N", 0.6667, 0.1667, 0.1273], ["N", 0.8333, 0.5, 0.1273], ["N", 0.0, 0.8333, 0.1273], ["N", 1.0, 0.3333, 0.1273], ["Ga", 0.1667, 0.6667, 0.17], ["Ga", 0.3333, 1.0, 0.17], ["Ga", 0.1667, 0.1667, 0.17], ["Ga", 0.3333, 0.5, 0.17], ["Ga", 0.5, 0.8333, 0.17], ["Ga", 0.5, 0.3333, 0.17], ["Ga", 0.6667, 0.6667, 0.17], ["Ga", 0.8333, 1.0, 0.17], ["Ga", 0.6667, 0.1667, 0.17], ["Ga", 0.8333, 0.5, 0.17], ["Ga", 0.0, 0.8333, 0.17], ["Ga", 1.0, 0.3333, 0.17], ["N", 0.0, 0.5, 0.1839], ["N", 0.1667, 0.8333, 0.1839], ["N", 0.0, 0.0, 0.1839], ["N", 0.1667, 0.3333, 0.1839], ["N", 0.3333, 0.6667, 0.1839], ["N", 0.3333, 0.1667, 0.1839], ["N", 0.5, 0.5, 0.1839], ["N", 0.6667, 0.8333, 0.1839], ["N", 0.5, 0.0, 0.1839], ["N", 0.6667, 0.3333, 0.1839], ["N", 0.8333, 0.6667, 0.1839], ["N", 0.8333, 0.1667, 0.1839], ["Ga", 0.0, 0.5, 0.2266], ["Ga", 0.1667, 0.8333, 0.2266], ["Ga", 0.0, 0.0, 0.2266], ["Ga", 0.1667, 0.3333, 0.2266], ["Ga", 0.3333, 0.6667, 0.2266], ["Ga", 0.3333, 0.1667, 0.2266], ["Ga", 0.5, 0.5, 0.2266], ["Ga", 0.6667, 0.8333, 0.2266], ["Ga", 0.5, 0.0, 0.2266], ["Ga", 0.6667, 0.3333, 0.2266], ["Ga", 0.8333, 0.6667, 0.2266], ["Ga", 0.8333, 0.1667, 0.2266], ["N", 0.1667, 0.6667, 0.2406], ["N", 0.3333, 1.0, 0.2406], ["N", 0.1667, 0.1667, 0.2406], ["N", 0.3333, 0.5, 0.2406], ["N", 0.5, 0.8333, 0.2406], ["N", 0.5, 0.3333, 0.2406], ["N", 0.6667, 0.6667, 0.2406], ["N", 0.8333, 1.0, 0.2406], ["N", 0.6667, 0.1667, 0.2406], ["N", 0.8333, 0.5, 0.2406], ["N", 0.0, 0.8333, 0.2406], ["N", 1.0, 0.3333, 0.2406], ["H", 0.3333, 1.0, 0.2628], ["H", 0.1667, 0.1667, 0.2628], ["H", 0.3333, 0.5, 0.2628], ["H", 0.5, 0.8333, 0.2628], ["H", 0.6667, 0.6667, 0.2628], ["H", 0.6667, 0.1667, 0.2628], ["H", 0.8333, 0.5, 0.2628], ["H", 0.0, 0.8333, 0.2628], ["H", 1.0, 0.3333, 0.2628], ["Al", 0.5191, 0.8196, 0.7762], ["Al", 0.5915, 0.5934, 0.8254], ["O", 0.234, 0.6891, 0.9204], ["O", 0.0995, 0.6768, 0.7411], ["Al", 0.7938, 0.502, 0.9463], ["Al", 0.296, 0.8249, 0.6706], ["O", 0.5014, 0.4155, 0.8032], ["O", 0.6939, 0.1494, 0.8125], ["O", 0.2918, 0.4514, 0.8917], ["Al", 0.5131, 0.0031, 0.7211], ["O", 0.4147, 0.2197, 0.9086], ["Al", 0.3738, 0.6968, 0.8255], ["O", 0.1107, 0.4622, 0.7574], ["O", 0.7606, 0.4268, 0.8076], ["O", 0.2501, 0.9355, 0.7656], ["O", 0.9955, 0.3593, 0.7055], ["Al", 0.4998, 0.1928, 0.9416], ["Al", 0.4327, 0.3623, 0.674], ["Al", 0.713, 0.2965, 0.8317], ["O", 0.5986, 0.9385, 0.7027], ["O", 0.8645, 0.1594, 0.6531], ["O", 0.1561, 0.3751, 0.652], ["O", 0.2356, 0.8204, 0.9653], ["Al", 0.8679, 0.832, 0.9439], ["Al", 0.8982, 0.4566, 0.8886], ["O", 0.2807, 0.2624, 0.6975], ["Al", 0.9226, 0.8181, 0.8379], ["Al", 0.1084, 0.7169, 0.9393], ["O", 0.3367, 0.9055, 0.7069], ["O", 0.1225, 0.1635, 0.9179], ["O", 0.7051, 0.9156, 0.7953], ["O", 0.7213, 0.835, 0.6514], ["O", 0.8339, 0.1524, 0.9543], ["Al", 0.6567, 0.6471, 0.6718], ["Al", 0.2499, 0.2739, 0.734], ["Ga", 0.7331, 0.5614, 0.7243], ["Ga", 0.9253, 0.2392, 0.8754], ["O", 0.0068, 0.9796, 0.9613], ["N", 0.5452, 0.0076, 0.7606], ["Ga", 0.3914, 0.8345, 0.9422], ["Ga", 0.2712, 0.266, 0.8914], ["Al", 0.2932, 0.552, 0.7422], ["Al", 0.9246, 0.8956, 0.7194], ["Al", 0.0408, 0.5471, 0.7116], ["Al", 0.1886, 0.855, 0.7302], ["O", 0.7797, 0.641, 0.7607], ["O", 0.7744, 0.7347, 0.7072], ["O", 0.9374, 0.4431, 0.6514], ["O", 0.0122, 0.6457, 0.7973], ["Al", 0.3734, 0.593, 0.6752], ["O", 0.1746, 0.8677, 0.6498], ["O", 0.6069, 0.468, 0.6893], ["Al", 0.7551, 0.7887, 0.7769], ["Al", 0.6355, 0.9735, 0.8226], ["O", 0.8206, 0.667, 0.9604], ["O", 0.8168, 0.3192, 0.8628], ["O", 0.6482, 0.9546, 0.8598], ["Al", 0.2368, 0.0728, 0.7854], ["Al", 0.989, 0.0853, 0.773], ["O", 0.0749, 0.1994, 0.7412], ["O", 0.6031, 0.3825, 0.7445], ["N", 0.6421, 0.3484, 0.96], ["Al", 0.7294, 0.6511, 0.8922], ["O", 0.3352, 0.7022, 0.6526], ["N", 0.2614, 0.1723, 0.8561], ["O", 0.3373, 0.6982, 0.7641], ["O", 0.4247, 0.6975, 0.9614], ["N", 0.3752, 0.105, 0.8116], ["Al", 0.6915, 0.0682, 0.926], ["Al", 0.4644, 0.5803, 0.8786], ["O", 0.7998, 0.8242, 0.9094], ["O", 0.5085, 0.0281, 0.9592], ["O", 0.0437, 0.2499, 0.8486], ["O", 0.3228, 0.2064, 0.7586], ["Al", 0.4318, 0.291, 0.8333], ["O", 0.568, 0.1732, 0.704], ["O", 0.6165, 0.7702, 0.7514], ["Al", 0.7243, 0.1361, 0.774], ["N", 0.7802, 0.7086, 0.8123], ["O", 0.315, 0.1245, 0.9589], ["N", 0.0863, 0.9131, 0.7039], ["O", 0.7101, 0.8282, 0.9606], ["O", 0.613, 0.1659, 0.9127], ["Ga", 0.1892, 0.0775, 0.6771], ["N", 0.0871, 0.0692, 0.8018], ["Al", 0.7975, 0.471, 0.6685], ["O", 0.4905, 0.4673, 0.8544], ["O", 0.0193, 0.0218, 0.6537], ["Al", 0.0135, 0.2468, 0.9339], ["Al", 0.6973, 0.3177, 0.7248], ["Al", 0.507, 0.1687, 0.8843], ["Al", 0.8506, 0.9998, 0.6661], ["Al", 0.0899, 0.6686, 0.8334], ["N", 0.0598, 0.6036, 0.8728], ["O", 0.1344, 0.3393, 0.9607], ["O", 0.8258, 0.0794, 0.8999], ["O", 0.6589, 0.312, 0.6509], ["O", 0.4624, 0.9877, 0.6525], ["N", 0.4683, 0.5173, 0.6518], ["N", 0.4499, 0.8751, 0.8125], ["O", 0.9771, 0.5556, 0.9579], ["Al", 0.0201, 0.7683, 0.6727], ["Al", 0.0815, 0.1219, 0.839], ["O", 0.1987, 0.6161, 0.8156], ["N", 0.075, 0.847, 0.92], ["N", 0.8395, 0.6514, 0.6552], ["O", 0.7932, 0.5189, 0.9079], ["O", 0.4035, 0.989, 0.8719], ["Al", 0.153, 0.0339, 0.9361], ["Al", 0.8314, 0.5904, 0.793], ["Ga", 0.1711, 0.5328, 0.8946], ["O", 0.8743, 0.7012, 0.8689], ["N", 0.3663, 0.1822, 0.6557], ["O", 0.3908, 0.6963, 0.8656], ["O", 0.7924, 0.2688, 0.7467], ["Al", 0.6513, 0.8255, 0.7139], ["Al", 0.9949, 0.3313, 0.6676], ["Al", 0.4709, 0.3765, 0.7663], ["O", 0.9224, 0.9649, 0.8543], ["O", 0.4886, 0.6546, 0.8089], ["Al", 0.5689, 0.7389, 0.9355], ["O", 0.3696, 0.4458, 0.7475], ["N", 0.1122, 0.846, 0.8447], ["O", 0.5596, 0.6002, 0.9138], ["O", 0.6472, 0.7162, 0.8655], ["Al", 0.7737, 0.9144, 0.8779], ["O", 0.8469, 0.9828, 0.7035], ["O", 0.565, 0.2693, 0.8527], ["Al", 0.1445, 0.6238, 0.7763], ["Al", 0.0491, 0.7691, 0.8824], ["Al", 0.2807, 0.0108, 0.8452], ["O", 0.9072, 0.9172, 0.7567], ["Al", 0.5167, 0.1561, 0.6668], ["O", 0.5355, 0.6769, 0.6938], ["Al", 0.4142, 0.9888, 0.7887], ["Al", 0.4816, 0.8776, 0.8778], ["N", 0.9969, 0.3705, 0.9076], ["N", 0.8407, 0.4833, 0.7079], ["Al", 0.9736, 0.2941, 0.7438], ["N", 0.5462, 0.8784, 0.9159], ["O", 0.8981, 0.1732, 0.7753], ["O", 0.2614, 0.5619, 0.7055], ["O", 0.1111, 0.6824, 0.6847]]}, "definitions": "The barrier for holes is the channel's valence edge less the insulator's, and that for electrons is the insulator's conduction edge less the channel's. By our own rule, the glass's valence edge passes over one filled level for every 20 anions, which in oxides usually puts it 0.2 to 0.7 eV under the highest, and with nitrogen can put it further. Its conduction edge passes over up to as many empty levels that are spread over fewer than ten atoms.", "run_times": ["r²SCAN and HSE06 on the channel's crystal (4 atoms): 11 s on 16 vCPUs (Intel Xeon).", "melt, quench and vibrations of the glass with PET-MAD, 6 runs (123 atoms): 2,858 to 3,251 s each on 4 vCPUs (AMD EPYC).", "r²SCAN relaxation of the glass in the DFT code, 6 runs (123 atoms): 129 to 983 s each on 16 vCPUs (Intel Xeon).", "levels of the glass in the DFT code, once with HSE06 and twice with dielectric-dependent PBE0, 6 runs (123 atoms): 217 to 362 s each on 16 vCPUs (Intel Xeon).", "melt and quench of the insulator on the channel with PET-MAD, 10 runs (311 atoms): 717 to 1,972 s each on 16 vCPUs (AMD EPYC, Intel Xeon).", "r²SCAN relaxation of the stack in the DFT code, 10 runs (401 atoms): 360 to 924 s each on 16 vCPUs (Intel Xeon)."]}